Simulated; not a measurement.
{"formula": "KC6O3NH2Cl2", "space_group": "P-1", "property": "barrier to an ion's migration", "of": {"ion": "K", "charge": 1, "mechanism": "interstitial", "path": "the easiest"}, "method": {"name": "r²SCAN+rVV10 in a supercell, on paths from nudged elastic bands in the learned potential PET-MAD", "program": "The DFT code, with UPET 0.3.1 and ASE 3.30 for the paths", "known_error": "For insulators' own interstitials we have compared only four barriers with measurements, and plain r²SCAN was 0.2 to 0.4 eV too low for F in three fluorites, and 0.06 for Ag in AgBr."}, "notes": ["The barrier is the least energy, above the lowest form of one isolated interstitial, at which the hops that were found join into an endless path. The energy to make the interstitial, its binding to other defects, and zero-point motion are left out.", "The supercell has 120 atoms and repeats every 9.7 Å, with the crystal's lattice held. The interstitial is made by adding K⁺, against a uniform background charge, so no polaron goes with it.", "The potential's own figures, the hops' lengths and the size corrections come from structures that the learned potential PET-MAD relaxed and DFT didn't. The potential was trained on r²SCAN, and has no notion of charge.", "Each energy has its own size correction, for the strain between the defect and its periodic copies, which the potential finds in a cell of 240 atoms.", "The search follows a limited number of forms and hops, and can miss a lower path.", "Fixed settings of the search for hops, unless a run says otherwise: BFGS relaxes the defect's forms to 0.015 eV/Å or for 150 steps, whichever comes first. Each hop is first relaxed halfway along, in up to 5 of the roomiest ways past the atoms in between. Only hops that may bear on a barrier, and a few more, get a band, by one of those ways. Another way gets one only if its middle lies below that band's top, so a lower way can be missed. A band starts with 5 to 9 images between its ends, and has springs of 1 eV/Å² and the improved tangent. FIRE moves it to 0.3 eV/Å or for 25 steps, and then, with its top image climbing and looser limits for the others, to 0.04 eV/Å or for 80 steps. A band that passes a resting place is split there. A top image that hasn't settled is then moved on its own, by BFGS. A hop is given up if its ends relax to other places, if over 0.12 eV/Å is left on its top image, or if an atom jumps over 2.2 Å between images. In a larger cell BFGS relaxes each form and saddle to 0.01 eV/Å or for 110 steps, with a saddle kept from moving along its unstable mode, or along its band if none is found. It counts as lost there if its fastest atom's distance to one of its 4 nearest neighbours changes by over 0.3 Å. Any band still running 120 minutes into the search is stopped, and so is any relaxation at 180 minutes.", "Fixed settings of the denser bands in PET-MAD: up to 12 hops that still have no saddle, and may decide the easiest path or the barrier that was asked for, get such bands from two starts, and keep the lower. Those have 7 to 35 images between their ends, whatever number the run has set, and springs of 5 eV/Å². FIRE moves them whole for up to 250 steps, and only then do their top images climb, by BFGS. They are given up 220 minutes into the search, and in this potential the search's other two limits on time are 180 minutes longer than usual.", "Fixed settings of DFT's correction of a hop: it takes up to 10 quasi-Newton steps, which start from the potential's force constants and move no atom over 0.2 Å. They end once the next is predicted to change the energy by under 0.02 eV, or 0.06 after the last that is allowed, and that change is added. A saddle whose first forces reach 0.15 eV/Å (rms) is also tested by a step off it, if any step is left.", "The remaining notes are on the crystal's structure and ground state.", "The gap in r²SCAN+rVV10 is typically 20 to 30% too narrow, by our tests."], "caution": "Some of these results are doubtful; see the notes after them.", "values": {"barrier_eV": 0.45, "path_crosses_the_crystal": "along a", "hops_calculated_in_DFT": [{"between": "form A and form B", "length_Å": 5.11, "saddle_above_the_lowest_form_eV": 0.45}, {"between": "form A and form B", "length_Å": 2.11, "saddle_above_the_lowest_form_eV": 0.46}], "energy_above_the_lowest_form_eV": {"form A": 0.0, "form B": 0.12}, "neighbours_of_the_moving_ion": {"at_the_limiting_saddle": "3 Cl at 2.80 to 3.07 Å, 3 C at 3.05 to 3.44 Å and 1 H at 2.27 Å", "nearest_other_atom_there": "Cl at 3.29 Å"}, "size_correction_in_the_barrier_eV": 0.07, "by_the_learned_potential_alone": {"barrier_eV": 0.51, "energies_along_the_limiting_hop_without_size_correction_eV": [0.0, 0.17, 0.44, 0.36, 0.31, 0.41, 0.28, 0.27, 0.31, 0.27, 0.17], "limiting_hop_bows_by_Å": 1.3}}, "structure": {"cell": {"a": 4.321, "b": 6.66, "c": 14.718, "alpha": 88.63, "beta": 81.11, "gamma": 77.17}, "sites": [["K", "2i", 0.1753, 0.2, 0.4474], ["C", "2i", 0.1415, 0.9765, 0.7765], ["C", "2i", 0.1683, 0.0343, 0.8629], ["C", "2i", 0.2543, 0.0741, 0.693], ["C", "2i", 0.3163, 0.1984, 0.8734], ["C", "2i", 0.4188, 0.2339, 0.7097], ["C", "2i", 0.4423, 0.2959, 0.7987], ["O", "2i", 0.2116, 0.0173, 0.6156], ["O", "2i", 0.2809, 0.5346, 0.3474], ["O", "2i", 0.4221, 0.7211, 0.4452], ["N", "2i", 0.4245, 0.6689, 0.364], ["H", "2i", 0.0773, 0.9535, 0.9222], ["H", "2i", 0.4357, 0.5819, 0.1937], ["Cl", "2i", -0.0301, 0.7699, 0.7631], ["Cl", "2i", 0.3469, 0.272, 0.9832]], "relaxed_in": "r²SCAN+rVV10", "starting_structure": "a measured one from the Crystallography Open Database"}, "ground_state": {"method": "r²SCAN+rVV10", "program": "dft", "energy_above_hull_meV_per_atom": 484, "magnetic_order": "none"}, "notes_on_the_results": {"notes": ["As the potential relaxes it, without DFT, the interstitial can rest in several forms. Form A is at (0.66, 0.35, 0.10), with 4 C at 2.89 to 3.27 Å, 5 Cl at 2.92 to 3.30 Å and 2 H at 2.46 to 2.64 Å. Form B, which is 0.13 eV higher, is at (0.20, 0.55, 0.11), with 4 C at 2.74 to 3.06 Å, 4 Cl at 2.90 to 3.14 Å and 1 H at 2.36 Å. Form C, which is 0.59 eV higher, is at (0.24, 0.60, 0.62), with 1 N at 2.52 Å, 5 O at 2.57 to 2.81 Å, 1 Cl at 2.87 Å and 2 K at 2.84 to 3.31 Å. Form D, which is 0.67 eV higher, is at (0.04, 0.47, 0.54), with 7 O at 2.56 to 2.94 Å, 3 N at 2.87 to 3.21 Å and 2 K at 2.91 Å.", "The path also needs 1 other kind of hop, with a lower saddle, which this calculation left to the potential.", "In the potential, and before any correction for the cell's size, the limiting hop has a resting place on the way, 0.13 eV below the saddle.", "On the potential's interstitial and saddle, r²SCAN+rVV10 found forces of 0.18 eV/Å (rms). Relaxing them in r²SCAN+rVV10 moved atoms by up to 0.12 Å. That took 1 step for the interstitial and 1 step for the saddle.", "Of 73 candidate hops, the potential has a finished band for 39. The search dropped 9 of the 73 beforehand, for lying over about 5 eV halfway or for sliding to another resting place. With no correction for the cell's size, it has the limiting hop's top at 0.44 eV. The lowest hops that this calculation left to the potential are one from form A to form B, of 2.95 Å, with its top at 0.30 eV; one from form A to form B, of 3.10 Å along [1 1 −2], at 0.35 eV; one from form A to form A, of 6.12 Å, at 0.80 eV. Those with no finished band include one from form C to form D, of 3.40 Å, whose roughly relaxed middle lies at 0.91 eV.", "By the potential alone, on structures that it relaxed and with its size corrections, joining hops into one network in the ab plane takes 0.29 eV more than its own easiest path. The network's highest saddle has no such correction, and can be 0.2 eV off, or more if it was lost in the larger cell by sliding towards a lower way. The search tries no hop longer than 6.3 Å, and that network's highest hop is nearly that long, so it may have missed a lower path.", "No barrier is given for all three directions, since one candidate hop's saddle wasn't reached or wasn't sought, and the learned potential's rough energy halfway along it, 0.80 eV in this supercell, leaves open that this hop gives a lower path, once 0.15 eV is allowed for that energy's error.", "To the potential this lattice is squeezed, with a mean pressure of 0.8 GPa, which can shift its own values.", "In the supercell the potential has 0.44 eV for the saddle that limits its own easiest path, and on the same structures, with no atom moved, a second potential, PET-OMat, has 0.41 eV.", "The remaining notes are on the crystal's structure and ground state.", "Its volume ends 7% smaller than in the measured structure from which it began. The calculation leaves out thermal and zero-point expansion."]}, "run_times": {"this_property": ["The learned potential PET-MAD, relaxations and nudged elastic bands for an interstitial's hops, then single points of the smaller cell in PET-OMat (121 atoms, at least 39 paths, minima and saddles relaxed again with 241 atoms): 5.3 h on 16 vCPUs (AMD EPYC).", "The learned potential PET-MAD, finite-difference Hessian to precondition DFT's steps, 4 runs (121 atoms): 2.5 to 3.3 min each on 4 vCPUs (AMD EPYC), summing to 12 min.", "r²SCAN+rVV10 single point, 10 runs (121 atoms, 1 k-point, charged cell): 11 to 18 s each on 16 vCPUs (AMD EPYC), summing to 2.2 min.", "Together these used 85 vCPU-hours."]}}